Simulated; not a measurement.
{"formula": "CaMgSi2O6", "space_group": "C2/c", "property": "the electronic and static permittivities, Born charges and optical vibrations at Γ", "method": {"name": "the dielectric response, starting from the crystal as relaxed in RPBE", "program": "our DFT code", "run_in": "RPBE", "as_run": ["Our DFT code calculated the response to a field and the vibrations at Γ by perturbation theory in RPBE, for the relaxed crystal."], "by_quantity": ["birefringence: RPBE, of the electrons alone, at long wavelengths; in size", "refractive index: RPBE, of the electrons alone, at long wavelengths"], "in_general": "Perturbation theory gives the electronic permittivity and, except in most magnets, the Born charges. Where it can't take the ground state's functional, another stands in. Harmonic vibrations give the ions' part. Against measurements, r²SCAN's electronic permittivity was typically 5% off (HSE06's 2%), at worst 31% high or 66% low, and the top frequency 3%. Across 120 crystals, r²SCAN's static permittivity was typically 4% off below 20, and 21% above. Our DFT code gives the electrons' response and force constants. A repeat uses VASP. Our own scripts take slopes where runs give only forces or Berry phases, impose symmetry and sum rules, find the modes, and apply Gonze and Lee's formulas."}, "notes": ["Our DFT code calculated the response to a field and the vibrations at Γ by perturbation theory in RPBE, for the relaxed crystal."], "structure": {"cell": {"a": 10.023, "b": 9.168, "c": 5.399, "beta": 107.07}, "sites": [["Ca", "4e", 0, 0.2038, 0.25], ["Mg", "4e", 0, 0.5945, 0.25], ["Si", "8f", 0.214, 0.092, 0.7639], ["O", "8f", 0.116, 0.4123, 0.1433], ["O", "8f", 0.1367, 0.2463, 0.6812], ["O", "8f", 0.152, 0.0114, -0.0099]], "relaxed_in": "RPBE", "starting_structure": "a measured one from the Crystallography Open Database"}, "values": {"electronic_permittivity": 2.95, "static_permittivity": 9.2, "refractive_index": 1.716, "birefringence": 0.042, "lowest_optical_vibration_at_Γ_in_cm⁻¹": 99, "highest_vibration_at_Γ_without_the_longitudinal_shift_in_cm⁻¹": 1005, "highest_vibration_at_Γ_with_the_longitudinal_shift_in_cm⁻¹": 1066}, "notes_on_the_results": {"notes": ["Electronic permittivity ε∞, with the ions held: 2.92 along b, and from 2.89 to 3.03 in the plane of a and c, with a mean of 2.95. Well below the gap and above the vibrations, the mean gives a refractive index of 1.716, and the birefringence is 0.042.", "Born charges in e, as means over directions: Ca +2.46 (principal values +2.27, +2.40 and +2.71), Mg +2.20, Si +3.13, O1 −1.80 (principal values −2.27, −1.59 and −1.53), O2 −1.78 (principal values −2.28, −1.74 and −1.33), O3 −1.88 (principal values −2.92, −1.43 and −1.30).", "Static permittivity, with the ions free and the cell held: 8.66 along b, and from 8.03 to 10.8 in the plane of a and c, with a mean of 9.15. Of the 6.20 that the ions add to the mean, 1.15 comes from the vibration at 119 cm⁻¹ (kinetic energy 58% Ca and 30% O), 0.98 from that at 194 cm⁻¹ (51% Ca and 35% O) and 0.88 from that at 423 cm⁻¹ (62% O and 32% Si). The polar vibrations' mean frequency, weighted by what each adds and taken over inverse squares, is 204 cm⁻¹.", "Optical vibrations at Γ, without the longitudinal shift, run from 99 to 1005 cm⁻¹, and number 57. The lowest one's kinetic energy is 83% Ca, and the highest one's 56% O and 43% Si. With the field that a long polar wave brings, the highest frequency in any direction is 1066 cm⁻¹."]}, "run_times": {"this_calculation": ["Our DFT code, RPBE DFPT Γ-point phonons, permittivity and Born charges with their ground state (20 atoms, 40 k-points, 96-point k-mesh for the field's response in a reduced basis): 1.9 min on 16 vCPUs (AMD EPYC)."]}}